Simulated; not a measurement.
{"formula": "Pd2Au6Bi", "space_group": "C2/m", "property": "Mössbauer parameters", "of": {"nucleus": "197Au"}, "method": {"name": "r²SCAN", "program": "dft", "known_error": "Those of linear gold(I) were 11 to 38% too small, and those of square-planar gold(III) up to 1.9 mm/s off, most of all where the measured one is near zero."}, "notes": ["Spin–orbit coupling is left out, which can move the gradients at and beside Au and Bi. In our tests it moved some heavy elements' by next to nothing, and Bi's in Bi₂Se₃ by over half."], "values": {"sites": {"Au1": {"isomer_shift_mm_per_s": null, "quadrupole_splitting_mm_per_s": 0.78, "Vzz_1e21_V_per_m2": 7.01, "asymmetry": 0.55, "Vzz_axis": "at 79° to its shortest bond (to Au)"}, "Au2": {"isomer_shift_mm_per_s": null, "quadrupole_splitting_mm_per_s": 0.64, "Vzz_1e21_V_per_m2": 5.97, "asymmetry": 0.29, "Vzz_axis": "along its bonds to Bi and Pd"}, "Au3": {"isomer_shift_mm_per_s": null, "quadrupole_splitting_mm_per_s": -0.64, "Vzz_1e21_V_per_m2": -5.89, "asymmetry": 0.34, "Vzz_axis": "at 88° to its shortest bond (to Au)"}}}, "structure": {"cell": {"a": 12.973, "b": 4.166, "c": 6.385, "beta": 110.08}, "sites": [["Pd", "4i", 0.4522, 0, 0.6781], ["Au", "4i", 0.1095, 0, 0.6469], ["Au", "4i", 0.2336, 0, 0.3449], ["Au", "4i", 0.3254, 0, 0.9903], ["Bi", "2a", 0, 0, 0]], "relaxed_in": "r²SCAN", "starting_structure": "a calculated one from the Alexandria database"}, "ground_state": {"method": "r²SCAN", "program": "dft", "energy_above_hull_meV_per_atom": 62, "magnetic_order": "none"}, "notes_on_the_results": {"notes": ["The parameters are for atoms at rest. Velocities are for the γ ray of 77.3 keV. The splitting has the sign of eQVzz, for the ground level's tabulated quadrupole moment Q of +547 mb (Stone, IAEA, INDC(NDS)-0833, 2021). A site's number counts its element's sites in the structure's order.", "At Au1 the isomer shift comes out as −0.14 mm/s.", "At Au2 the isomer shift comes out as −0.16 mm/s.", "At Au3 the isomer shift comes out as −0.11 mm/s.", "By Löwdin's projections in the DFT code, Au1's d orbitals hold 9.76 electrons, and dxy + dx²−y² − (dxz + dyz)/2 − dz² is +0.01, with z along the axis of Vzz; Au2's d orbitals hold 9.76 electrons, and dxy + dx²−y² − (dxz + dyz)/2 − dz² is 0.00, with z along the axis of Vzz; Au3's d orbitals hold 9.76 electrons, and dxy + dx²−y² − (dxz + dyz)/2 − dz² is −0.02, with z along the axis of Vzz. These counts move charge from anions to cations, so they compare only between sites with like neighbours, and to about 0.03 electron. A positive imbalance makes Vzz more positive, but uneven p orbitals, which aren't counted, often outweigh it.", "The isomer shift is against a source in Pt, from the density at the nucleus by a straight line that is fitted to the measured shifts of 12 sites. It misses those by nearly a fifth of their range, so the shift isn't given as a value."]}, "run_times": {"this_property": ["r²SCAN single point with electric field gradients (9 atoms, 2,640 k-points): 3.2 min on 16 vCPUs (Intel Xeon).", "r²SCAN single point with electric field gradients on a coarser k-mesh as a check (9 atoms, 1,250 k-points): 55 s on 16 vCPUs (Intel Xeon).", "r²SCAN single point (9 atoms, 576 k-points): 20 s on 16 vCPUs (AMD EPYC).", "Together these used 71 vCPU-minutes."]}}